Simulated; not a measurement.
{"formula": "AgMnTiS4", "space_group": "Imma", "property": "band gap", "method": {"name": "HSE06, without phonons or spin–orbit coupling", "program": "dft", "known_error": "In our tests HSE06 and r²SCAN disagreed on which magnets are half-metals, as on Co₂MnSi and Co₂FeSi, and we have no test of one spin's gap against measurement."}, "notes": ["HSE06 exaggerates a metal's splitting of the spins, and can make a half-metal of one that really has no such gap, or no moments.", "The calculation keeps the crystal's symmetry, so it could miss a gap that needs orbitals or charges to order, or atoms to pair.", "The remaining notes are on the crystal's structure and ground state.", "Without a U, r²SCAN can turn an insulating sulfide or selenide with moments into a metal, as r²SCAN did GaV₄S₈ in our tests, though most such metals had no gap in HSE06 either.", "r²SCAN can give a metal moments that are too large, or that the real one lacks, and can choose the wrong order."], "values": {"band_gap_eV": 0.0, "gap_of_one_spin_eV": 0.88}, "structure": {"cell": {"a": 7.223, "b": 7.412, "c": 10.192}, "sites": [["Ag", "4e", 0, 0.25, 0.6271], ["Mn", "4a", 0, 0, 0], ["Ti", "4c", 0.25, 0.25, 0.25], ["S", "8h", 0, 0.0256, 0.2388], ["S", "8i", 0.2245, 0.25, 0.0131]], "relaxed_in": "r²SCAN", "starting_structure": "a calculated one, made by putting other elements into a structure from the Materials Project or the Crystallography Open Database and relaxing it with the learned potential PET-OMat"}, "ground_state": {"method": "r²SCAN", "program": "dft", "energy_above_hull_meV_per_atom": 3, "band_gap_eV": 0.0, "magnetic_order": "ferromagnetic"}, "notes_on_the_results": {"notes": ["The valence and conduction bands overlap, by at least 0.23 eV.", "It is a half-metal in HSE06: the minority spin has a gap of 0.88 eV, with the Fermi level about 0.4 eV above the gap's lower edge.", "In r²SCAN it is a half-metal too."]}, "run_times": {"this_property": ["HSE06 single point with band energies (14 atoms, 4×4×4 k-mesh, bands at 9 k-points, spin-polarised): 8.6 min on 16 vCPUs (AMD EPYC).", "HSE06 single point with band energies (14 atoms, 4×4×4 k-mesh, bands at 9 k-points, spin-polarised): 5.4 min on 32 vCPUs (AMD EPYC).", "PBEsol+U single point, 6 runs (14 atoms, 2×2×2 k-mesh, spin-polarised): 9 to 13 s each on 4 vCPUs (AMD EPYC), summing to 67 s.", "PBEsol+U search for the lowest filling of the orbitals (14 atoms, 2×2×2 k-mesh, spin-polarised, light settings): 21 s on 4 vCPUs (AMD EPYC).", "Together these used 5.3 vCPU-hours."]}}